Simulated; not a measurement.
{"material": "amorphous Si₃₂As₂₄Se₄₄", "family": "infrared chalcogenide glasses", "design": {"base": "Se", "second": "Si", "second_percent": 32, "third": "As", "third_percent": 24, "fourth": null, "fourth_percent": 0}, "nominal_atomic_percent": {"As": 24.0, "Se": 44.0, "Si": 32.0}, "method": "One cell of this glass, which learned potentials quenched from the melt and DFT then relaxed. One cell's values scatter about the glass's. The melts were cooled under a load, which was chosen to bring six trial glasses near their measured densities. So fast a quench leaves more disorder than a real glass has, and the composition may really crystallise or unmix. VASP then calculated the cells in r²SCAN+rVV10 at one k-point, without spin. A cell counts as relaxed if no force is over 0.15 eV/Å. A learned potential proposes how the ions follow a strain or a field, and directions in which it slides are pinned. That can leave one cell's modulus a fifth too high. The moduli are Voigt's averages, an upper bound. Neighbours are counted within 0.4 Å of the sum of their covalent radii but not across four-membered rings, and their means are over the atoms. The mean bond length averages each kind of bond's median. The formation energy is from the elements' crystals and molecules, whose runs had their own cutoff and k-meshes, with no correction. The electrons' responses are plain r²SCAN's. The spectrum is of independent electrons on a finer mesh, with the empty bands raised by HSE06's shift. Tauc's line is fitted where α is 100,000 to 400,000 per cm. The index is at 1550 nm, from that spectrum alone. The index leaves out the defects' absorption, below the Tauc gap or under 0.25 eV in r²SCAN. A nearly gapless cell's index can be a fifth from the others'.", "check_against_measurements": {"summary": "Against measurements on chalcogenide films and glasses, this method's mean error, and its root-mean-square error in a change, were: density 3% low and 4% (32 cases, and 1 with no value); Young's modulus 14% low and 20% (32 cases); index 7% high and 11% (18 cases); dielectric constant κ 4% high and 24% (8 cases, and 2 with no value); Tauc gap 22% low and 29% (27 cases). Over amorphous materials of all sorts, they were 1% high and 2% for 50 bond lengths, and 1% high and 13% for 53 coordination numbers. Between like materials the Tauc gap did no better than predicting no change. There were too few cases to judge dielectric constant κ. No formation energy or thermal conductivity was compared.", "properties": {"density": {"bar": "met", "least_change_taken_as_resolved": "10%"}, "Young's modulus": {"bar": "missed, with an error in a change of 20%, against a bar of 13% and 44% for predicting no change", "least_change_taken_as_resolved": "22%"}, "refractive index": {"bar": "missed, with an error in a change of 11%, against a bar of 3.5% and 22% for predicting no change", "least_change_taken_as_resolved": "13%"}, "mean bond length": {"bar": "missed, with an error in a change of 2.7% among films, against a bar of 2% and 22% for predicting no change", "least_change_taken_as_resolved": "4%"}, "mean coordination number": {"bar": "missed, with an error in a change of 13% (15% among films), against a bar of 10% and 69% for predicting no change", "least_change_taken_as_resolved": "17%"}}, "failed": {"Tauc gap, between like materials": "an error in a change of 29%, against a bar of 9% and 24% for predicting no change"}}, "atoms_in_the_cell": {"As": 24, "Se": 44, "Si": 32}, "density_g_per_cm3": 3.444, "youngs_modulus_gpa": 18.599, "mean_coordination": 2.88, "mean_bond_length_angstrom": 2.35, "formation_energy_ev_per_atom": -0.224, "static_dielectric_constant": 7.792, "refractive_index": 2.447, "tauc_gap_ev": 2.043, "bulk_modulus_gpa": 13.118, "shear_modulus_gpa": 7.359, "electronic_dielectric_constant": 5.754, "hse06_gap_between_levels_at_gamma_ev": 1.626, "failures": [], "structure_from_the_learned_potential": {"cubic_cell_side_angstrom": 14.402, "positions_angstrom": {"As": [[8.144, 2.955, 0.44], [14.33, 3.148, 7.928], [9.116, 9.931, 7.34], [0.929, 7.911, 0.72], [9.582, 12.192, 8.439], [4.674, 5.53, 6.923], [1.215, 1.515, 5.215], [3.567, 9.013, 7.795], [6.679, 10.475, 7.188], [1.313, 8.662, 8.644], [10.216, 7.169, 0.815], [6.265, 10.242, 9.576], [12.539, 10.351, 2.171], [3.067, 0.945, 14.126], [11.876, 4.405, 10.574], [13.533, 0.693, 9.896], [3.196, 3.74, 6.071], [12.239, 3.173, 6.672], [3.767, 5.436, 9.279], [7.624, 3.801, 3.932], [6.948, 4.798, 1.704], [6.855, 7.856, 9.48], [9.794, 5.112, 4.1], [13.264, 7.77, 13.758]], "Se": [[4.084, 0.267, 3.402], [8.461, 10.601, 1.846], [1.846, 2.816, 10.87], [10.109, 7.566, 11.063], [0.497, 6.149, 11.205], [1.58, 11.645, 10.464], [11.064, 3.609, 2.669], [14.062, 11.566, 13.566], [8.35, 0.276, 12.157], [1.113, 6.341, 5.705], [9.393, 0.25, 2.923], [7.178, 8.689, 13.346], [3.199, 12.827, 6.483], [3.355, 4.714, 13.685], [10.511, 10.426, 13.264], [10.941, 13.861, 6.282], [5.413, 2.328, 11.565], [4.658, 1.916, 6.801], [13.692, 4.36, 13.756], [7.605, 7.697, 3.959], [9.89, 10.713, 5.206], [8.316, 11.308, 10.504], [3.562, 8.238, 4.163], [7.182, 13.42, 5.39], [13.88, 1.073, 1.148], [11.32, 1.649, 12.963], [1.782, 14.001, 12.657], [9.879, 1.239, 9.5], [5.37, 13.017, 12.505], [2.397, 11.361, 2.876], [3.653, 3.99, 3.697], [6.29, 1.382, 0.74], [12.55, 6.656, 7.644], [1.264, 5.866, 1.975], [12.839, 9.573, 10.494], [3.803, 8.593, 11.618], [8.796, 2.212, 6.297], [12.751, 7.245, 3.784], [6.216, 14.012, 8.984], [9.181, 5.166, 8.255], [7.759, 5.106, 11.771], [12.355, 13.051, 10.592], [0.634, 10.443, 5.777], [0.205, 13.916, 4.375]], "Si": [[9.101, 9.161, 0.164], [1.543, 6.387, 9.204], [1.349, 4.294, 0.357], [10.713, 1.506, 7.375], [12.561, 10.002, 14.236], [9.07, 0.259, 5.166], [6.252, 0.72, 12.975], [9.214, 9.269, 3.567], [11.669, 2.032, 10.704], [7.896, 7.395, 11.585], [3.183, 7.243, 6.199], [14.185, 8.678, 2.658], [7.044, 13.236, 10.971], [7.41, 12.685, 7.527], [2.585, 2.002, 3.273], [11.451, 4.759, 8.247], [1.681, 12.246, 4.857], [3.381, 0.499, 5.582], [13.847, 11.482, 11.265], [1.527, 2.092, 1.169], [4.477, 7.672, 9.611], [3.392, 2.724, 12.573], [9.086, 2.507, 2.574], [14.348, 8.308, 11.734], [13.489, 2.096, 13.536], [0.124, 5.453, 7.642], [0.476, 1.259, 11.806], [9.664, 5.361, 10.496], [8.66, 6.288, 2.408], [1.6, 9.483, 3.94], [11.181, 8.424, 2.609], [1.811, 9.374, 10.819]]}}, "structure_relaxed_by_dft": {"cubic_cell_side_angstrom": 14.384, "positions_angstrom": {"As": [[8.126, 2.959, 0.415], [14.302, 3.042, 7.941], [9.088, 9.941, 7.317], [1.0, 7.966, 0.721], [9.589, 12.24, 8.353], [4.687, 5.547, 6.915], [1.148, 1.619, 5.1], [3.541, 9.024, 7.855], [6.635, 10.462, 7.194], [1.304, 8.598, 8.693], [10.2, 7.152, 0.789], [6.273, 10.239, 9.593], [12.507, 10.325, 2.211], [3.08, 0.987, 13.988], [11.872, 4.339, 10.544], [13.528, 0.816, 9.768], [3.152, 3.785, 6.095], [12.225, 3.096, 6.635], [3.816, 5.424, 9.274], [7.588, 3.803, 3.926], [6.924, 4.8, 1.669], [6.891, 7.861, 9.465], [9.793, 5.067, 4.119], [13.283, 7.732, 13.805]], "Se": [[4.093, 0.249, 3.434], [8.449, 10.539, 1.861], [1.897, 2.882, 10.769], [10.139, 7.572, 11.032], [0.501, 6.092, 11.238], [1.645, 11.574, 10.481], [11.063, 3.51, 2.705], [14.087, 11.515, 13.56], [8.342, 0.324, 12.171], [1.107, 6.346, 5.735], [9.223, 0.226, 2.884], [7.205, 8.77, 13.284], [3.037, 12.89, 6.522], [3.37, 4.75, 13.631], [10.547, 10.41, 13.253], [10.881, 13.812, 6.231], [5.467, 2.403, 11.505], [4.54, 1.927, 6.859], [13.664, 4.358, 13.84], [7.612, 7.627, 3.989], [9.822, 10.72, 5.159], [8.358, 11.331, 10.476], [3.539, 8.325, 4.249], [7.118, 13.371, 5.368], [13.963, 1.026, 1.091], [11.343, 1.564, 12.938], [1.759, 14.051, 12.509], [9.832, 1.18, 9.475], [5.365, 13.041, 12.456], [2.272, 11.374, 2.93], [3.692, 3.981, 3.706], [6.246, 1.418, 0.729], [12.563, 6.58, 7.69], [1.405, 5.913, 1.982], [12.854, 9.526, 10.492], [3.842, 8.548, 11.632], [8.733, 2.187, 6.293], [12.762, 7.116, 3.678], [6.203, 14.006, 8.97], [9.163, 5.141, 8.257], [7.812, 5.135, 11.839], [12.426, 13.003, 10.493], [0.514, 10.449, 5.84], [0.048, 13.944, 4.437]], "Si": [[9.118, 9.152, 0.15], [1.566, 6.309, 9.23], [1.386, 4.322, 0.367], [10.665, 1.486, 7.357], [12.575, 9.964, 14.256], [8.994, 0.242, 5.141], [6.221, 0.773, 12.935], [9.218, 9.19, 3.568], [11.634, 1.993, 10.675], [7.935, 7.416, 11.576], [3.166, 7.262, 6.249], [14.177, 8.66, 2.676], [7.072, 13.25, 10.956], [7.375, 12.675, 7.515], [2.619, 1.997, 3.218], [11.43, 4.666, 8.223], [1.523, 12.274, 4.903], [3.271, 0.544, 5.575], [13.86, 11.45, 11.255], [1.595, 2.101, 1.116], [4.513, 7.667, 9.601], [3.427, 2.783, 12.477], [9.045, 2.492, 2.558], [14.343, 8.254, 11.76], [13.501, 2.099, 13.486], [0.149, 5.373, 7.673], [0.468, 1.359, 11.693], [9.681, 5.35, 10.491], [8.674, 6.242, 2.395], [1.538, 9.488, 4.024], [11.184, 8.372, 2.599], [1.831, 9.318, 10.873]]}}, "run_times": ["melt and quench on a learned NEP in LAMMPS, and an anneal on PET-MAD-S 1.6, 6 runs (100 atoms): 840 to 1,189 s each on 4 vCPUs (AMD EPYC, Intel Xeon).", "r²SCAN+rVV10 relaxation in VASP, 6 runs (100 atoms): 295 to 723 s each on 16 vCPUs (AMD EPYC, Intel Xeon).", "r²SCAN response to a field in VASP, 4 runs (100 atoms): 866 to 1,746 s each on 16 vCPUs (AMD EPYC, Intel Xeon).", "r²SCAN+rVV10 force constants in VASP, 4 runs (100 atoms): 417 to 764 s each on 16 vCPUs (AMD EPYC).", "r²SCAN+rVV10 elastic constants in VASP, 6 runs (100 atoms): 913 to 2,140 s each on 16 vCPUs (AMD EPYC).", "HSE06 levels in VASP, 4 runs (100 atoms): 165 to 197 s each on 16 vCPUs (AMD EPYC, Intel Xeon).", "r²SCAN optical spectrum in VASP, 4 runs (100 atoms): 309 to 499 s each on 16 vCPUs (AMD EPYC, Intel Xeon)."]}